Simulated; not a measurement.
{"formula": "AgMnO4", "space_group": "P2_1/c", "property": "point defect", "of": {"defect": "Cd on Ag's site"}, "method": {"name": "HSE06 supercell at one k-point, with the atoms held where r²SCAN left them after a search in PBEsol, and corrected for its size", "program": "VASP 6.6.1, with our DFT code for the band gap and the permittivities, and pydefect 0.10.1 for the correction", "known_error": "Twenty donors' levels were 0.13 eV from measured ones on average, but the eight deeper than 0.1 eV were 0.3 off and the worst 1.2."}, "notes": ["Charges from +1 to −1 were calculated, in a supercell of 96 atoms whose images lie 11.1 Å apart. There, at one mean-value k-point, away from Γ, VASP relaxed ten defect structures with PBEsol, and then, with r²SCAN, the best at each charge that the defect held. A relaxation stops, often at its first step in the second functional, once it is predicted to gain under 4 meV more in the first or 8 meV in the second, and that gain is counted. One that runs out of steps may have up to 50 meV left. The size correction (after Kumagai and Oba) uses a static permittivity of 9.5 to 12.7 by axis.", "The remaining notes are on the crystal's structure and ground state.", "r²SCAN puts Cu's and Ag's filled d levels too high, so such a compound's gap is typically 0.8 to 1.5 eV too narrow, and can close."], "caution": "Some of these results are doubtful; see the notes after them.", "structure": {"cell": {"a": 5.568, "b": 8.269, "c": 8.687, "beta": 126.11}, "sites": [["Ag", "4e", 0.0986, 0.0395, 0.343], ["Mn", "4e", 0.3915, 0.6884, 0.6532], ["O", "4e", 0.1973, 0.646, 0.0892], ["O", "4e", 0.23, 0.5612, 0.4826], ["O", "4e", 0.2818, 0.2264, 0.788], ["O", "4e", 0.4212, 0.6152, 0.8369]], "relaxed_in": "r²SCAN", "starting_structure": "a measured one from the Crystallography Open Database"}, "values": {"stable_charges": null, "transition_levels": null}, "ground_state": {"method": "r²SCAN", "program": "our DFT code", "energy_above_hull_meV_per_atom": 75, "magnetic_order": "none"}, "notes_on_the_results": {"notes": ["VASP then ran HSE06 on three of the defect's structures and on the perfect cell, with the atoms held. Those are the states that were stable in r²SCAN or might become so, and the hybrid hasn't tested any other charge. The valence-band top is the perfect cell's highest level, moved by r²SCAN's step from its k-point to the true top, and the gap of 1.4 eV is HSE06's by our DFT code.", "Its levels in HSE06 aren't settled, since not every run finished soundly.", "Counting from the valence-band top, the study from r²SCAN's energies, in the same gap, has (+1/0) at 1.23 eV.", "These further numbers aren't settled. By HSE06's own states, at +1 and 0, (+1/0) lies 0.58 eV below the conduction-band bottom.", "Another form of this crystal is 5 meV per atom lower, so this one may be unstable to a distortion that this supercell can't hold."]}, "run_times": {"this_property": ["Our DFT code, r²SCAN single point (24 atoms, 36 k-points): 14 s on 4 vCPUs (Intel Xeon 6975P-C).", "Our DFT code, HSE06 single point with band energies (24 atoms, 54 k-points, bands at 2 k-points): 3.3 min on 16 vCPUs (AMD EPYC).", "Our DFT code, r²SCAN single point with band energies (24 atoms, 60 k-points, bands at 4 k-points): 20 s on 16 vCPUs (Intel Xeon).", "Our DFT code, r²SCAN DFPT Γ-point phonons, permittivity and Born charges with their ground state (24 atoms, 120 k-points, further k-points of its own for the field's response): 10 min on 16 vCPUs (Intel Xeon).", "pydefect, finite-size charge corrections, 12 runs: 2 to 4 s each on 4 vCPUs (AMD EPYC), summing to 38 s.", "Its runs, timed or not, include those on the perfect crystal, and the semilocal search for the defect's structures."]}}